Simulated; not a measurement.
{"fragment": "Co(CH2CHCH2)(CO)3", "formula": "CoC6H5O3", "covered_by": "N(CH3)2*, 4 in the cell, or 2.7 a nm²", "face": "CoSi₂(111)", "about": "Part of a network of reactions for the thermal atomic layer deposition of CoSi2 on itself. The slab was cut from the crystal at rev-vdW-DF2's lattice (a = 5.349 Å), and is 10.7 Å thick, with its lowest 50% of atoms held and Si outermost. In rev-vdW-DF2 it had the lowest surface energy of 18 endings of 9 low-index faces that aren't polar, each in its smallest cell, at chemical potentials midway between those of the film's equilibria with its two neighbouring solids. In rev-vdW-DF2's tests of this slab with Cl, CO and an adatom, a finer k-mesh than the energies' moved an energy of adsorption by up to 0.02 eV (1.6%), a wider cell (where the site was the same) by 0.01 eV (1.2%), and more held layers by 0.09 eV (7.5%), where the percentages are of those energies' mean size.", "method": "Plane-wave PAW DFT in our DFT code. rev-vdW-DF2 made the structures and vibrations, from starts that learned potentials proposed, and r²SCAN+rVV10, optB88-vdW and RPBE are single points on those structures. optB88-vdW is close kin to rev-vdW-DF2, so their agreement shows little. RPBE has no dispersion, so it binds large fragments too weakly, to the slab and to each other. A star marks what is adsorbed. Energies are electronic, with no zero-point energy unless they say so. PET-MAD ran with D3 dispersion. The slab is Co48Si96, with its lowest 72 atoms held, in a cell of 1.49 nm² by 32.5 Å, with a dipole correction. Its k-mesh is 2×2 shifted for structures and 3×3 shifted for energies, which are extrapolated from a Gaussian smearing of 0.2 eV. Each energy had a search for lower electronic states. rev-vdW-DF2's also tested for a magnet, and the other methods have spin only where it found one. In a bond or a structure the slab's atoms are marked (s) and the layer's (l), and z is from the slab's highest atom under the layer alone. Atoms count as bonded within 1.22 times the sum of their covalent radii plus 0.1 Å, and hollows of different stacking aren't told apart. Wavenumbers are with the slab held still, so by the reduced mass the stretch of a bond to one of its atoms is too low, by up to about half where that atom is much the lighter. The layer is held still too, so the stretch of a heavy atom's bond to one of its light atoms can be several times too low. The layer's copies are spectators, and whatever the equation names is added to them. Every structure has that same count, which stay whole on the slab but are arranged anew, and its energy is taken against the layer alone, as its own search arranged it, which needn't be the lowest way. What is added can squeeze the spectators into the rest of a small cell, which can cost more than on a wide face at this coverage. Only a metal atom that is added, bare or in a complex, may bond to spectators, and not if one of its ligands is their like. Any other bond to one counts as another species, and so as another step. Whether such a layer would form, or last at a process's temperature, isn't tested here.", "the_layer_alone_in_rev-vdW-DF2": {"copies_by_their_bonds": {"N to 1 Co and 1 Si": 4}}, "known_errors": ["Against 9 binding energies of H, O and small molecules on Ru, Rh and Ir, derived from measurements, the mean absolute error was 0.33 eV (29% of the mean size) in rev-vdW-DF2, 0.49 (43%) in r²SCAN+rVV10, 0.33 (29%) in optB88-vdW and 0.29 (25%) in RPBE. In rev-vdW-DF2, all of them were too strong. RPBE's error is mostly that of NH₃ and two alkanes, which it binds too weakly or not at all. In rev-vdW-DF2, 7 differences between them of over 0.2 eV (0.61 on average) were 25% off, and 100% had the right sign. So rev-vdW-DF2 missed our pass mark (0.2 eV and 25%, with differences under 50% off and 85% right in sign). Trends between faces are barely tested. No measured case had a halogen, a precursor or a large ligand, or was on Mo or a compound.", "In all 26 whole reactions that were checked against tabulated enthalpies (of metal halides, carbonyls and RuO₄), all four methods put the way from the gaseous precursor to the film too far uphill, by a mean 1.6 to 1.9 eV a molecule (47% to 57% of the mean size). Their spread doesn't show this error, and how it's shared among the steps is unknown.", "That check is of clean faces. Among spectators only two values were checked, water's binding among O on Ru and CO's barrier to burning among O on Rh (with 0.44 of a layer, against the measured 0.5), and the mean absolute error was 0.18 eV (20% of the mean size) in rev-vdW-DF2, 0.33 (37%) in r²SCAN+rVV10, 0.18 (21%) in optB88-vdW and 0.27 (30%) in RPBE. These are too few for a pass.", "A lower arrangement may exist. A fragment that is no step's reactant has seldom had such a start.", "Of 161 random states and tops on covered faces, a search twice as long from another seed found one lower by over 0.1 eV for 29 (18%), by 1.12 eV at most, and only a higher one for 25. It found one for 1 of the 2 that had none.", "In 14 random cases with no spin in the narrower cells, VASP's r²SCAN+rVV10 gave the saddles' heights over their two ends within 0.008 eV of this program's on average (1.0% of their mean size), and 0.04 eV at worst."], "search": "The learned potential PET-MAD relaxed 56 starts, and then 32 changes to the lowest. The starts brought the free molecule down onto the layer or into a hole in it, or took its poses from the clean face, so a lower form may lie behind a barrier. Another learned potential relaxed the lowest again. DFT relaxed 4 of the proposed structures.", "reaction": "Co(CH2CHCH2)(CO)3(g) → Co(CH2CHCH2)(CO)3*", "its_energy_eV": {"covered": {"rev-vdW-DF2": -0.7, "r²SCAN+rVV10": -0.83, "optB88-vdW": -0.93, "RPBE": 0.58, "range": "1.51 eV, 199% of their mean size (0.23 eV without RPBE)", "signs": "differ, but only by RPBE's"}, "clean": {"rev-vdW-DF2": -0.56, "r²SCAN+rVV10": -0.62, "optB88-vdW": -0.69, "RPBE": 0.29}}, "rise_from_the_clean_face_eV": {"rev-vdW-DF2": -0.14, "r²SCAN+rVV10": -0.2, "optB88-vdW": -0.24, "RPBE": 0.29, "range": "0.53 eV, 244% of their mean size (0.10 eV without RPBE)", "signs": "differ, but only by RPBE's"}, "in_rev-vdW-DF2": {"bonded": "it lies clear of the slab", "bonded_on_the_clean_face": "no bond to the slab", "bonds_to_the_slab_Å": "none, and the nearest contact is 2.80 Å", "own_bonds_Å": {"Co1–C2": 2.1, "Co1–C5": 2.01, "C2–C5": 1.42, "Co1–C7": 2.1, "C5–C7": 1.42, "Co1–C10": 1.8, "C10–O11": 1.15, "Co1–C12": 1.76, "C12–O13": 1.16, "Co1–C14": 1.77, "C14–O15": 1.15}, "bader_charge_e": -0.08, "bader_charges_e": {"Co1": 0.66, "C2": -0.12, "C5": -0.09, "C7": -0.12, "C10": 0.92, "O11": -1.13, "C12": 0.92, "O13": -1.15, "C14": 0.94, "O15": -1.13}, "work_function_eV": {"the_layer_alone": 3.52, "with_it": 3.79}, "wavenumbers_cm-1": "26 29 33 40 47 57 61 82 86 102 126 135 340 362 367 382 420 457 476 491 501 535 541 572 599 783 797 903 920 941 956 1011 1173 1209 1372 1460 1473 1968 1987 2034 3034 3037 3041 3120 3128", "to_the_nearest_spectators_Å": ["O13–H(l) 2.58", "H9–C(l) 2.76", "C2–H(l) 2.79"], "structure_Å": "Co1 0.00 0.00 4.08; C2 1.66 -1.28 4.03; H3 1.79 -1.67 5.04; H4 2.57 -0.93 3.54; C5 0.57 -1.73 3.23; H6 0.61 -1.68 2.14; C7 -0.64 -1.99 3.91; H8 -0.62 -2.41 4.92; H9 -1.54 -2.19 3.33; C10 -0.06 0.24 5.86; O11 -0.10 0.45 6.99; C12 0.97 1.31 3.41; O13 1.65 2.17 3.03; C14 -1.59 0.52 3.50; O15 -2.65 0.83 3.19; H(l) 0.82 4.62 2.98; C(l) -2.22 -4.62 2.21; H(l) 3.14 -3.15 2.58"}, "run_times": ["a search for a fragment's layers with the learned potential PET-MAD (234 atoms): 5,157 s on 16 vCPUs (AMD EPYC).", "anneals by molecular dynamics, and relaxations with a learned potential, and not DFT (180 atoms): 103 s on one shared H100.", "relaxations with a learned potential, and not DFT, 2 runs (180 to 195 atoms): 1 to 3 s each on one shared H100.", "rev-vdW-DF2 relaxation of a slab in our DFT code, 8 runs (180 to 195 atoms): 101 to 2,612 s each on 16 vCPUs (AMD EPYC, Intel Xeon).", "rev-vdW-DF2 single point on a slab in our DFT code, with a search for lower electronic states, 3 runs (180 atoms): 67 to 1,001 s each on 16 vCPUs (AMD EPYC).", "a search for a fragment's poses with the learned potential PET-MAD (159 atoms): 2,189 s on 16 vCPUs (AMD EPYC).", "a search for a fragment's poses among spectators with the learned potential PET-MAD (195 atoms): 994 s on 16 vCPUs (Intel Xeon).", "r²SCAN+rVV10 single point on a slab in our DFT code, with a search for lower electronic states, 2 runs (180 to 195 atoms): 434 to 1,462 s each on 16 vCPUs (AMD EPYC, Intel Xeon).", "optB88-vdW single point on a slab in our DFT code, with a search for lower electronic states, 2 runs (180 to 195 atoms): 148 to 404 s each on 16 vCPUs (Intel Xeon).", "RPBE single point on a slab in our DFT code, with a search for lower electronic states, 2 runs (180 to 195 atoms): 116 to 136 s each on 16 vCPUs (AMD EPYC, Intel Xeon).", "a run of our DFT code that needed more memory (195 atoms): 773 s on 16 vCPUs (Intel Xeon).", "rev-vdW-DF2 single point on a slab in our DFT code, with a search for lower electronic states (195 atoms): 357 s on 32 vCPUs (AMD EPYC).", "rev-vdW-DF2 force constants of an adsorbate by finite differences in our DFT code, 3 runs (195 atoms): 1,030 to 3,777 s each on 16 vCPUs (AMD EPYC, Intel Xeon)."]}